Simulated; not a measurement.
{"step": "Al(CH3CH(CH2)CH3)3Cl* + Rh(CO)2* → Al(CH3CH(CH2)CH3)2Cl* + Rh(CH3CH(CH2)CH3)(CO)2*", "abbreviations": {"CH3CH(CH2)CH3": "isobutyl, C4H9"}, "face": "RhAl(110)", "about": "Part of a network of reactions for the thermal atomic layer deposition of RhAl on itself. The slab was cut from the crystal at rev-vdW-DF2's lattice (a = 2.990 Å), and is 6.4 Å thick, with its lowest 50% of atoms held and Al and Rh outermost. In rev-vdW-DF2 it had the lowest surface energy of 8 endings of 5 low-index faces that aren't polar, each in its smallest cell, at chemical potentials midway between those of the film's equilibria with its two neighbouring solids. In rev-vdW-DF2's tests of this slab with Cl, CO and an adatom, a finer k-mesh than the energies' moved an energy of adsorption by up to 0.04 eV (2.3%), a wider cell (where the site was the same) by 0.009 eV (0.5%), and more held layers by 0.06 eV (3.7%), where the percentages are of those energies' mean size.", "method": "Plane-wave PAW DFT in our DFT code. rev-vdW-DF2 made the structures and vibrations, from starts that learned potentials proposed, and r²SCAN+rVV10, optB88-vdW and RPBE are single points on those structures. optB88-vdW is close kin to rev-vdW-DF2, so their agreement shows little, and RPBE has no dispersion, so it binds large fragments too weakly. A star marks what is adsorbed. Each fragment is alone in its cell on a clean face, where a film that grows is crowded and rough. Energies are electronic, with no zero-point energy unless they say so. The slab is Al56Rh56, with its lowest 56 atoms held, in a cell of 1.77 nm² by 27.5 Å, with a dipole correction. Its k-mesh is 2×2 shifted for structures and 2×2 shifted for energies, which are extrapolated from a Gaussian smearing of 0.2 eV. Each energy had a search for lower electronic states. rev-vdW-DF2's also tested for a magnet, and the other methods have spin only where it found one. Wavenumbers are with the slab held still, so by the reduced mass the stretch of a bond to one of its atoms is too low, by up to about half where that atom is much the lighter. Reactants and products are each at their lowest found, and apart, from runs that aren't among those timed here. Atoms count as bonded within 1.22 times the sum of their covalent radii plus 0.1 Å, and hollows of different stacking aren't told apart.", "search": "The learned potential PET-MAD began 36 scans and 80 guesses with the bonds half made, and refined the lowest, which it also tried at 24 other places. Another learned potential climbed from 32 copies of the lowest tops. DFT tried 1 of the lowest paths, and a lower one may exist. Moves between sites and conformers are taken to be faster than the step. One calculator jumped between all these structures, which is the likely cause of any warning on its trajectory's energy.", "known_errors": ["Against 15 barriers of small molecules on Ru, Rh, Ir and NiAl, derived from measurements (three are those of functionals that match molecular beams, one of them RPBE), the mean absolute error was 0.41 eV (46% of the mean size) in rev-vdW-DF2, 0.50 (55%) in r²SCAN+rVV10, 0.35 (39%) in optB88-vdW and 0.16 (18%) in RPBE. On average rev-vdW-DF2 put the 7 from the gas 0.56 eV (77%) too low, the 5 splittings on the surface 0.29 eV (31%) too low and the 3 recombinations 0.28 eV (22%) too high. In rev-vdW-DF2, 29 differences between them of over 0.2 eV (0.87 on average) were 58% off, and 86% had the right sign. So rev-vdW-DF2 missed our pass mark (0.2 eV and 25%, with differences under 50% off and 85% right in sign). RPBE met it. Trends between faces are barely tested. No measured case had a halogen, a precursor or a large ligand, or was on Mo or a silicide.", "In all 26 whole reactions that were checked against tabulated enthalpies (of metal halides, carbonyls and RuO₄), all four methods put the way from the gaseous precursor to the film too far uphill, by a mean 1.6 to 1.9 eV a molecule (47% to 57% of the mean size). Their spread doesn't show this error, and how it's shared among the steps is unknown.", "A random 162 steps were searched again on PET-MAD alone, about three times as hard and from another seed. In rev-vdW-DF2 its top was over 0.1 eV lower (about 14% of a typical barrier) in 24, and that much higher in 11. Only 10 of the lower ones were converged saddles that lead to the products, and those were at most 0.5 eV lower.", "As a test of the program alone, VASP made r²SCAN+rVV10 single points on the same structures for 1099 steps of smaller fragments without spin. Its barriers differed from our DFT code's by a mean 0.004 eV (0.6% of their mean size), and by at most 0.03."], "outcome": "The top is a saddle that was converged on DFT's forces, with a negative curvature along its mode. DFT relaxations from its two sides gave the structures before and after it. Those could stop at 0.05 eV/Å, so either may be a shelf and no true minimum.", "top_above_the_reactants_eV": {"rev-vdW-DF2": 0.6, "r²SCAN+rVV10": 0.66, "optB88-vdW": 0.57, "RPBE": 0.52, "range": "0.14 eV, 24% of their mean size (0.09 eV without RPBE)"}, "rates": {"about": "By transition-state theory, at kT/h over the highest in free energy of the top and the two sides, with no tunnelling, diffusion or count of equivalent paths. Where two fragments meet, a constant is per site, and is to be multiplied by both coverages. The adsorbate's atoms vibrate harmonically on a rigid slab, with imaginary modes and those under 50 cm⁻¹ raised to that, which understates the entropy of what is loosely bound.", "°C": [200, 300, 400], "forward": {"rev-vdW-DF2_zero_point_change_to_the_top_eV": 0.1, "rev-vdW-DF2_prefactor_over_the_top_at_300_°C_per_s": "2.6e+12", "log10_rate_constant_per_s": {"rev-vdW-DF2": [5.0, 6.3, 7.2], "r²SCAN+rVV10": [4.3, 5.7, 6.7], "optB88-vdW": [5.3, 6.5, 7.4], "RPBE": [5.8, 7.0, 7.8], "range": [1.5, 1.3, 1.1], "range_without_RPBE": [1.0, 0.8, 0.7]}}, "backward": {"rev-vdW-DF2_zero_point_change_to_the_top_eV": 0.07, "rev-vdW-DF2_prefactor_over_the_top_at_300_°C_per_s": "4.2e+12", "log10_rate_constant_per_s": {"rev-vdW-DF2": [-2.5, 0.1, 2.0], "r²SCAN+rVV10": [-3.2, -0.5, 1.5], "optB88-vdW": [-1.5, 1.0, 2.7], "RPBE": [2.7, 4.5, 5.7], "range": [5.9, 5.0, 4.2], "range_without_RPBE": [1.7, 1.5, 1.2]}}}, "in_rev-vdW-DF2": {"apart": {"Al(CH3CH(CH2)CH3)3Cl*": "H to 1 Rh (×2); Cl to 1 Al", "Rh(CO)2*": "Rh to 2 Al and 2 Rh; C to 1 Rh (×2)", "Al(CH3CH(CH2)CH3)2Cl*": "Al to 1 Al and 1 Rh; Cl to 1 Al and 1 Rh", "Rh(CH3CH(CH2)CH3)(CO)2*": "Rh to 2 Al and 2 Rh; C to 1 Rh (×2)"}, "along_the_path": {"before": {"eV_against_the_top_on_the_structures_mesh": -0.42, "parting_Al1–C2_Å": 2.0, "forming_C2–Rh42_Å": 2.91, "bonded": "Cl to 1 Al and 1 Rh; Rh to 2 Al and 2 Rh; C to 1 Rh (×2)"}, "top": {"eV_against_the_top_on_the_structures_mesh": 0.0, "parting_Al1–C2_Å": 2.34, "forming_C2–Rh42_Å": 2.23, "bonded": "Cl to 1 Al; Rh to 2 Al and 2 Rh; C to 1 Rh (×2)"}, "after": {"eV_against_the_top_on_the_structures_mesh": -0.63, "parting_Al1–C2_Å": 3.11, "forming_C2–Rh42_Å": 2.16, "bonded": "H to 1 Rh; Cl to 1 Al and 1 Rh; Rh to 2 Al and 2 Rh; C to 1 Rh (×2)"}}, "at_the_top": {"bonds_to_the_slab_Å": {"Cl41–Al(s)": [2.56], "Rh42–Al(s)": [2.38, 2.5], "Rh42–Rh(s)": [2.79, 2.81], "C43–Rh(s)": [2.08], "C45–Rh(s)": [2.06]}, "own_bonds_Å": {"Al1–C2": 2.34, "Al1–H4": 2.0, "C2–C5": 1.54, "C5–C7": 1.53, "C5–C11": 1.53, "Al1–C15": 2.0, "C15–C18": 1.53, "C18–C20": 1.52, "C18–C24": 1.53, "Al1–C28": 1.99, "C28–C31": 1.54, "C31–C33": 1.53, "C31–C37": 1.53, "Al1–Cl41": 2.32, "C2–Rh42": 2.23, "Rh42–C43": 2.01, "C43–O44": 1.18, "Rh42–C45": 2.03, "C45–O46": 1.18}, "bader_charge_e": -1.41, "bader_charges_e": {"Al1": 2.23, "C2": -0.4, "C5": 0.09, "C7": 0.02, "C11": 0.02, "C15": -0.67, "C18": 0.08, "C20": 0.0, "C24": 0.02, "C28": -0.68, "C31": 0.09, "C33": 0.02, "C37": 0.02, "Cl41": -0.82, "Rh42": -0.46, "C43": 0.8, "O44": -1.11, "C45": 0.79, "O46": -1.11}, "work_function_eV": {"clean": 5.02, "with_it": 4.59}, "d_band_centre_of_the_bonded_atoms_when_clean_eV": -1.62, "largest_move_of_a_slab_atom_Å": 0.14, "wavenumbers_cm-1": "96i 25 33 42 46 50 53 58 62 71 80 96 105 110 112 115 121 133 135 150 159 165 170 193 195 214 224 231 234 237 244 253 269 296 302 332 347 364 365 366 369 379 393 397 422 431 445 459 495 513 537 609 641 668 678 788 796 798 878 890 898 903 934 936 942 943 946 948 954 981 1008 1017 1021 1093 1138 1151 1154 1162 1165 1167 1181 1194 1284 1296 1299 1300 1304 1312 1324 1341 1347 1350 1360 1362 1365 1367 1387 1391 1419 1433 1436 1441 1443 1444 1445 1450 1454 1456 1460 1786 1813 2597 2641 2813 2872 2901 2905 2918 2924 2928 2930 2931 2935 2937 2942 2948 2990 2994 2994 2996 2997 3000 3002 3004 3005 3017 3023 3044", "structure_Å": "Al1 0.00 0.00 4.03; C2 -2.09 -1.02 3.71; H3 -2.23 0.07 3.67; H4 -1.16 -1.45 3.29; C5 -2.66 -1.74 4.93; H6 -3.35 -2.52 4.57; C7 -1.58 -2.46 5.76; H8 -2.04 -3.02 6.59; H9 -0.87 -1.75 6.20; H10 -1.03 -3.18 5.14; C11 -3.48 -0.78 5.80; H12 -3.95 -1.33 6.64; H13 -2.84 0.00 6.24; H14 -4.27 -0.29 5.22; C15 1.21 -1.39 3.27; H16 0.86 -2.39 3.58; H17 0.99 -1.34 2.16; C18 2.73 -1.31 3.48; H19 3.22 -2.07 2.83; C20 3.28 0.05 3.07; H21 2.84 0.88 3.67; H22 3.02 0.28 2.00; H23 4.37 0.11 3.16; C24 3.11 -1.65 4.92; H25 2.74 -2.64 5.20; H26 2.69 -0.91 5.63; H27 4.20 -1.64 5.05; C28 0.14 0.94 5.78; H29 1.14 0.67 6.16; H30 -0.57 0.44 6.46; C31 -0.04 2.47 5.91; H32 0.05 2.70 6.99; C33 1.06 3.25 5.20; H34 2.06 2.95 5.55; H35 1.02 3.11 4.11; H36 0.96 4.33 5.39; C37 -1.44 2.93 5.47; H38 -1.57 4.01 5.66; H39 -2.23 2.39 6.02; H40 -1.60 2.76 4.40; Cl41 -0.30 1.53 2.32; Rh42 -3.02 -1.54 1.75; C43 -4.24 0.03 2.03; O44 -4.74 0.65 2.91; C45 -2.11 -3.34 2.00; O46 -1.87 -4.08 2.89; Al(s) 0.61 1.00 -0.02; Al(s) -1.80 -0.71 -0.12; Al(s) -4.40 -2.53 -0.08; Rh(s) -1.88 -3.38 -0.04; Rh(s) -4.35 0.14 -0.04"}}, "notes": ["Whatever has over nine atoms other than H is in a wider cell than the rest. Each energy is taken against its own cell's clean slab."], "run_times": ["a search for a fragment's poses with the learned potential PET-MAD (153 atoms): 748 s on 16 vCPUs (AMD EPYC).", "a search for a step's saddles with the learned potential PET-MAD (158 atoms): 5,906 s on 16 vCPUs (Intel Xeon).", "rev-vdW-DF2 search for a saddle and its ends in our DFT code, with the learned potential PET-MAD choosing the steps (158 atoms): 3,027 s on 16 vCPUs (Intel Xeon).", "rev-vdW-DF2 relaxation of a slab in our DFT code (112 atoms): 67 s on 16 vCPUs (AMD EPYC).", "rev-vdW-DF2 single point on a slab in our DFT code, with a search for lower electronic states, 3 runs (112 to 158 atoms): 45 to 472 s each on 16 vCPUs (AMD EPYC, Intel Xeon).", "r²SCAN+rVV10 single point on a slab in our DFT code, with a search for lower electronic states, 2 runs (112 to 158 atoms): 139 to 348 s each on 16 vCPUs (AMD EPYC, Intel Xeon).", "optB88-vdW single point on a slab in our DFT code, with a search for lower electronic states, 2 runs (112 to 158 atoms): 38 to 74 s each on 16 vCPUs (AMD EPYC).", "RPBE single point on a slab in our DFT code, with a search for lower electronic states, 2 runs (112 to 158 atoms): 48 to 71 s each on 16 vCPUs (AMD EPYC).", "searches for saddles and their ends with a learned potential, and not DFT (158 atoms): 34 s on one shared H100.", "rev-vdW-DF2 force constants of an adsorbate by finite differences in our DFT code, 8 runs (158 atoms): 1,053 to 3,586 s each on 16 vCPUs (AMD EPYC, Intel Xeon)."]}